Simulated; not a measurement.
{"formula": "AuZnIn2", "space_group": "Amm2", "property": "orbital make-up of the electronic states", "method": {"name": "r²SCAN, with Löwdin's projections of the states", "program": "our DFT code", "known_error": "In our tests on 61 crystals, our DFT code and VASP agreed within 0.05 eV on a centre and 1 point on a share nine times in ten, but another choice of orbitals often changes a share by 10 to 60% of itself, and typically moves a centre by 0.1 eV, or by 0.3 for an early metal's d and 0.7 for a metal's p."}, "notes": ["Our DFT code projects the states on free atoms' orbitals, made orthogonal by Löwdin's method, and our own script averages over energy, so counts and shares are approximate.", "A shell's centre is the mean energy of the middle 80% of its filled states, over all its element's atoms, and its marks are the means around their 10% and 90% points. Its count includes its share of the bonds, so a formally empty shell has one too.", "In our tests against measurement (in arXiv:1505.05245 and arXiv:2007.11150), r²SCAN put the d states of Zn and Cd 1.6 to 3.2 eV too high.", "Energies are from the Fermi level, and states are counted down to −12 eV, or −17 for Zn 3d, In 5s and In 5p. A shell may have gaps between its marks, so its centre is a mean and needn't be a level. Weight in a distant band can pull a mark far out, and the centre too.", "Densities of states are of both spins, and are converged to about 5%, except beside narrow peaks and in dips. Those at the Fermi level are averaged over about 0.1 eV, so beside a steep edge they take in its tail.", "The rest of the states lies in shells that aren't named, such as most elements' outer s, or in no orbital, as between the atoms. Most metals' empty p shells aren't projected on, so their neighbours' counts and shares take in part of that weight.", "These states are calculated without spin–orbit coupling, which would split Au 5d and In 5p."], "structure": {"cell": {"a": 4.263, "b": 3.893, "c": 10.016}, "sites": [["Au", "2a", 0, 0, 0], ["Zn", "2b", 0.5, 0, 0.155], ["In", "2a", 0, 0, 0.7207], ["In", "2b", 0.5, 0, 0.4268]], "relaxed_in": "r²SCAN", "starting_structure": "a calculated one from the Alexandria database"}, "values": {"filled_shells": {"Au 5d": {"electrons_per_atom": 9.6, "centre_eV": -5.22, "lower_mark_eV": -6.4, "upper_mark_eV": -3.9}, "Zn 3d": {"electrons_per_atom": 10.0, "centre_eV": -7.85, "lower_mark_eV": -8.0, "upper_mark_eV": -7.3}, "In 5s": {"electrons_per_atom": 1.4, "centre_eV": -5.13, "lower_mark_eV": -8.7, "upper_mark_eV": -1.2}, "In 5p": {"electrons_per_atom": 2.2, "centre_eV": -3.67, "lower_mark_eV": -7.9, "upper_mark_eV": -0.6}}, "states_at_the_fermi_level_per_eV_per_atom": 0.3, "mean_states_per_eV_per_atom_in_ranges_from_the_fermi_level": {"−1.5 to 0 eV": 0.34, "−0.3 to 0 eV": 0.3, "0 to 0.3 eV": 0.31, "0 to 1.5 eV": 0.35}, "shares_at_the_fermi_level_percent": {"In 5p": 58, "In 5s": 16, "Au 5d": 6, "Zn 3d": 1, "the rest": 20}, "states_at_the_fermi_level_per_eV_per_atom_of_its_element": {"Au 5d": 0.069, "Zn 3d": 0.008, "In 5s": 0.098, "In 5p": 0.34}}, "ground_state": {"method": "r²SCAN", "program": "our DFT code", "energy_above_hull_meV_per_atom": 92, "magnetic_order": "none"}, "notes_on_the_results": {"notes": ["Within 1.5 eV of the Fermi level the density of states, per eV and atom and averaged over about 0.1 eV, is highest (0.41) at +1.00 eV. Within 1.5 eV of the Fermi level it is lowest (0.30) at the Fermi level.", "The remaining notes are on the crystal's structure and ground state.", "The crystal's relaxation began in space group Pm with 4 atoms in the primitive cell, and ended within 0.03 Å of the higher symmetry of space group Amm2."]}, "run_times": {"this_property": ["Our DFT code, r²SCAN single point with density of states (4 atoms, 560 k-points, 3,744-point k-mesh for the density of states): 36 s on 16 vCPUs (Intel Xeon)."]}}